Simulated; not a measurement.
{"formula": "WO(PO4)", "space_group": "P2_12_12_1", "property": "piezoelectric response", "method": {"name": "r²SCAN+U (U = 3 eV on W), from the Berry phases and stresses of strained cells, the Born charges and the vibrations at Γ, at 0 K, with those charges from Berry phases, and with the electronic permittivity in HSE06, in its magnetic order and averaged over that order's domains", "program": "dft", "known_error": "In our tests of r²SCAN on three crystals like wurtzite, d₃₃ was 2 to 20% from the measured one, and a soft crystal's coefficients, or those whose electrons' and atoms' parts largely cancel, can be much further off; none of those tests was on a magnet."}, "notes": ["Perturbation theory here doesn't take r²SCAN with spin, so the electronic permittivity, on which k² and g rest in part, is HSE06's. In our tests HSE06's electronic permittivity was 5% below the measured one in MnO, and 7 to 25% below PBEsol+U's in four oxides.", "The coefficients are the independent ones of one structural domain, in Voigt's notation, with x along a and y in the plane of a and b. e is for a held strain, and d for a free crystal. Both change sign in the inverted crystal.", "The values leave out spin–orbit coupling.", "The remaining notes are on the crystal's structure and ground state.", "The gap in r²SCAN+U may be too narrow, but a U on Mo or W can also open a gap in a crystal that is really a metal.", "The magnetic orders were compared without spin–orbit coupling, which is strong on W, and can change which is lowest.", "r²SCAN+U can choose the wrong magnetic order, or give one to a crystal that really has none.", "A U can give moments to a compound with one d electron that really has none, as it does the metal SrVO₃, and VO₂, whose ions really pair.", "With a U, an order of the d orbitals can distort a crystal far more than it really does."], "values": {"largest_longitudinal_e_C_per_m2": 0.24, "largest_longitudinal_d_pC_per_N": 2.0, "largest_shear_d_pC_per_N": 5.2, "size_of_hydrostatic_d_pC_per_N": 0.0, "largest_longitudinal_g_mV_m_per_N": 21.6, "largest_thickness_coupling_k2_percent": 0.4, "largest_shear_thickness_coupling_k2_percent": 1.3, "largest_clamped_film_e31f_C_per_m2": 0.27, "largest_harvesting_figure_GPa": 0.8, "e_C_per_m2": {"e14": -0.12, "e25": -0.27, "e36": -0.23}, "d_pC_per_N": {"d14": -2.1, "d25": -5.2, "d36": -3.3}, "elastic_constants_GPa": {"C11": 130, "C12": 27.6, "C13": 9.6, "C22": 130, "C23": 51.8, "C33": 142, "C44": 57.1, "C55": 52.0, "C66": 71.4}}, "structure": {"cell": {"a": 5.197, "b": 6.65, "c": 11.21}, "sites": [["W", "4a", 0.2484, 0.079, 0.0636], ["P", "4a", 0.2343, 0.7201, 0.8433], ["O", "4a", 0.0166, 0.2753, 0.9841], ["O", "4a", 0.0332, 0.1245, 0.6482], ["O", "4a", 0.0648, 0.429, 0.3914], ["O", "4a", 0.2014, 0.2384, 0.2133], ["O", "4a", 0.2457, 0.915, 0.914]], "relaxed_in": "r²SCAN+U (U = 3 eV on W)", "starting_structure": "a calculated one from the Materials Project"}, "ground_state": {"method": "r²SCAN+U", "program": "dft", "energy_above_hull_meV_per_atom": 0, "magnetic_order": "ferromagnetic"}, "notes_on_the_results": {"notes": ["The longitudinal e is largest in size along (x, y, z) = (0.58, 0.58, 0.58), at −0.24 C/m². Of that, +0.15 comes from the electrons with the atoms held, and −0.39 from the atoms' shifts.", "A plate's most nearly longitudinal thickness vibration has a coupling k² of up to 0.4%, with the plate's normal along (x, y, z) = (0.56, 0.56, 0.61). Along it, the static permittivity with the cell held is 10.6, and the stiffness against stretching is 144 GPa. A shear thickness vibration's k² is up to 1.3%, with the normal along (x, y, z) = (0.00, 0.66, 0.75). Its motion is along (x, y, z) = (1.00, 0.00, 0.00), with an e of 0.25 C/m² in size and a stiffness at zero field of 60.3 GPa. The static permittivity along that normal is 9.2.", "In a film that its substrate holds in the plane, the transverse coefficient e₃₁,f, which is the charge on its faces for a stretch in the plane, is up to 0.27 C/m² in size, with the film's normal along b. With that normal, e₃₁,f is −0.27 C/m² for a stretch along (x, y, z) = (0.71, 0.00, 0.71), against +0.27 for one across that. Of the −0.27, +0.13 comes from the electrons with the atoms held, and −0.40 from the atoms' shifts, to which the vibration at 233 cm⁻¹ (70% O, 20% W and 10% P, by kinetic energy) gives −0.24. The harvesting figure e₃₁,f²/ε is up to 0.80 GPa, with the normal along b, where the film's relative permittivity is 10.4.", "In size, the largest longitudinal d is 2.0 pC/N, along (x, y, z) = (0.58, 0.58, 0.58). The largest voltage coefficient g of a plate with electrodes on its faces, which is d over the free crystal's permittivity, both along its normal, is 21.6 mV m/N, along (x, y, z) = (0.53, 0.58, 0.62). The largest shear coefficient of any cut is 5.2 pC/N in size, with the field along b, and the shear in the plane normal to the field. The crystal isn't polar, so an equal pressure on all sides gives no polarisation.", "For comparison, the crystal was relaxed again and calculated wholly in PBEsol, with a U of 6.2 eV on W. Its volume there is 1.0% larger. Its gap on the k-mesh is then 1.55 eV. That gives a largest longitudinal e of 0.25 C/m² and d of 2.2 pC/N. That relaxation, and any run in PBEsol with phonons or Berry phases, count in this record's times, but not in its values.", "The remaining notes are on the crystal's structure and ground state.", "The crystal's relaxation began in space group Pnma with 28 atoms in the primitive cell, and didn't keep that symmetry."]}, "run_times": {"this_property": ["r²SCAN+U finite-difference Γ-point phonons with their ground state (28 atoms, 60 k-points, spin-polarised): 30 min on 16 vCPUs (AMD EPYC).", "r²SCAN+U single point with Berry-phase polarisation, 94 runs (28 atoms, spin-polarised): from 35 s (105 k-points) to 1.8 min (168 k-points) on 16 vCPUs (AMD EPYC), summing to 2.0 h.", "HSE06 single point (28 atoms, 24 k-points, spin-polarised): 13 min on 16 vCPUs (AMD EPYC).", "HSE06 DFPT permittivity and Born charges with their ground state (28 atoms, 24 k-points, further k-points of its own for the field's response, spin-polarised): 18 min on 32 vCPUs (AMD EPYC).", "PBEsol+U single point, 2 runs (28 atoms, 24 k-points, spin-polarised): 26 to 32 s each on 4 vCPUs (AMD EPYC).", "PBEsol+U search for the lowest filling of the orbitals (28 atoms, 6 k-points, spin-polarised, light settings): 1.8 min on 4 vCPUs (AMD EPYC).", "PBEsol+U relaxation, 2 runs (28 atoms, spin-polarised): 20 s (108 k-points, 2 steps) and 36 s (24 k-points, 9 steps) on 16 vCPUs (AMD EPYC).", "PBEsol+U single point with band energies, 3 runs (28 atoms, 108 k-points, spin-polarised): from 28 s (bands at 32 k-points) to 66 s (bands at 78 k-points) on 16 vCPUs (AMD EPYC), summing to 2.1 min.", "PBEsol+U DFPT Γ-point phonons, permittivity and Born charges with their ground state (28 atoms, 40 k-points, further k-points of its own for the field's response, spin-polarised): 5.5 min on 16 vCPUs (AMD EPYC).", "PBEsol+U single point with Berry-phase polarisation, 9 runs (28 atoms, 105 k-points, spin-polarised): 29 to 54 s each on 16 vCPUs (AMD EPYC), summing to 6.1 min.", "Together these used 56 vCPU-hours."]}}